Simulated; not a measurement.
{"formula": "Mn15Si26", "space_group": "I-42d", "property": "relaxed structure and ground state", "method": {"name": "BLYP", "program": "dft", "in_general": "The crystal is relaxed with density functional theory in a plane-wave PAW code, using BLYP, a GGA functional, with spin. DFT starts from a learned potential's guess (PET-MAD or PET-OMat) where that lies near the starting structure, and from the starting structure too where the guess goes far. A few collinear magnetic orders are tried wherever a moment survives, and the relaxation keeps the starting symmetry unless such an order lowers it. All this is at 0 K, for perfectly ordered crystals, without zero-point energy, spin–orbit coupling, a Hubbard U or long-range dispersion forces."}, "values": {"volume_Å3_per_atom": 12.53, "density_g_per_cm3": 5.02, "formation_energy_eV_per_atom": -0.094, "band_gap_eV": 0.0, "magnetic_order": "ferromagnetic", "net_spin_moment_μB_per_formula_unit": 0.76, "largest_atomic_spin_moment_μB": 0.19}, "structure": {"cell": {"a": 5.572, "c": 66.194}, "sites": [["Mn", "4a", 0, 0, 0], ["Mn", "8c", 0, 0, 0.0661], ["Mn", "8c", 0, 0, 0.1336], ["Mn", "8c", 0, 0, 0.1985], ["Mn", "8c", 0, 0, 0.2673], ["Mn", "8c", 0, 0, 0.3316], ["Mn", "8c", 0, 0, 0.4011], ["Mn", "8c", 0, 0, 0.4652], ["Si", "8d", 0.343, 0.25, 0.125], ["Si", "16e", 0.1549, 0.6981, 0.2196], ["Si", "16e", 0.1559, 0.2141, 0.8955], ["Si", "16e", 0.1569, 0.7321, 0.4897], ["Si", "16e", 0.162, 0.1673, 0.4329], ["Si", "16e", 0.1559, 0.1855, 0.1647], ["Si", "16e", 0.1585, 0.6751, 0.9512]], "relaxed_in": "BLYP", "starting_structure": "a measured one from the Crystallography Open Database", "before_relaxation": {"space_group": "I-42d", "cell": {"a": 5.531, "c": 65.311}, "sites": [["Mn", "4a", 0, 0, 0], ["Mn", "8c", 0, 0, 0.0653], ["Mn", "8c", 0, 0, 0.133], ["Mn", "8c", 0, 0, 0.1996], ["Mn", "8c", 0, 0, 0.2669], ["Mn", "8c", 0, 0, 0.3326], ["Mn", "8c", 0, 0, 0.4013], ["Mn", "8c", 0, 0, 0.4644], ["Si", "8d", 0.3479, 0.25, 0.125], ["Si", "16e", 0.1485, 0.6811, 0.2189], ["Si", "16e", 0.1523, 0.2256, 0.8937], ["Si", "16e", 0.1555, 0.7161, 0.4881], ["Si", "16e", 0.1566, 0.1657, 0.432], ["Si", "16e", 0.1591, 0.1878, 0.1652], ["Si", "16e", 0.1642, 0.6833, 0.952]]}}, "measured": ["The calculation began from the structure of COD 2310427 (Knott et al., Acta Crystallographica, 1967)."], "notes_on_the_results": {"notes": ["Relaxed Mn₁₅Si₂₆: space group I-42d, 82 atoms in the primitive cell, 12.53 Å³ per atom, 5.02 g/cm³", "Neighbours: Mn1, Mn3, Mn5, Mn7 and Mn8 have 8 Si at 2.33 to 2.57 Å and 4 Mn at 3.00 to 3.02 Å. Mn2 has 10 Si (4 at 2.31 to 2.33 and 6 at 2.64 to 2.94 Å) and 4 Mn (2 at 2.95 and 2 at 2.97 Å). Mn4 and Mn6 have 8 Si at 2.31 to 2.63 Å and 4 Mn at 2.95 to 3.01 Å. Si1 has 4 Mn (2 at 2.39 and 2 at 2.43 Å) and 6 Si (2 at 2.73, 2 at 2.85 and 2 at 2.87 Å). Si2 has 5 Mn at 2.35 to 2.75 Å and 4 Si at 2.52 to 2.80 Å. Si3 has 5 Mn (4 at 2.36 to 2.52 and 1 at 2.94 Å) and 7 Si at 2.58 to 2.95 Å. Si4 has 4 Mn at 2.37 to 2.47 Å and 4 Si (1 at 2.66 and 3 at 2.80 Å). Si5 and Si7 have 5 Mn at 2.31 to 2.64 Å and 5 Si at 2.47 to 2.80 Å. Si6 has 5 Mn at 2.33 to 2.61 Å and 7 Si at 2.48 to 2.98 Å.", "Formation energy: −0.094 eV per atom, from α-Mn (space group I-43m, taken as ferrimagnetic, unlike the real metal) and Si (space group Fd-3m).", "Magnetism: undecided, since a doubled cell would be over our limit of 160 atoms, and so spins that are one cell apart couldn't be opposed, as in Mn–Mn pairs at 5.57 Å. The results here are for the lowest order that was found without doubling the cell, which is ferromagnetic, with a net moment of 0.76 μB per formula unit (μ₀M = 0.017 T). There too, the lowest states are too close to rank with confidence. The moments within atomic spheres, whose radii are about 0.4 of each atom's shortest bond and so grow with it, are Mn2 0.19, Mn4 0.14, Mn6 0.08, Mn8 0.04 μB. DFT often gives a metal weak moments that the real one lacks, so these may not be real.", "No state is clearly lower than this one, of those found from 21 collinear starts. On the structure relaxed from parallel spins, rougher runs with fewer k-points give the states these energies in meV per magnetic atom: parallel, −2.3; no moments, 0. With the full k-points, and relaxed only where that promised a gain, the best other state lies 1.1 meV per magnetic atom higher. One rougher run, whose opposed spins are slight within the atomic spheres, ended 0.8 meV per magnetic atom above parallel spins, and isn't counted among the other states. The atoms that count as magnetic here are 27% of the Mn.", "Band gap (BLYP): none, so it is a metal. Its Fermi level lies less than 0.1 eV below a gap of about 0.7 eV, with 2 holes between them for every 82 atoms. The density of states at the Fermi level, averaged over about 0.1 eV, is 0.42 per eV per atom. Its spin polarisation is 61%, in favour of the minority spin. It is on the verge of being a half-metal, and isn't counted as one: the majority spin has a gap of 0.81 eV, with the Fermi level within 0.05 eV of its lower edge."]}, "run_times": {"this_calculation": ["The learned potential PET-OMat, first guess at the structure, which DFT may not use (82 atoms): 13 s on 4 vCPUs (AMD EPYC).", "BLYP single point, 20 runs (82 atoms): from 60 s to 5.2 min (both of those: 49 k-points, spin-polarised, light settings) on 16 vCPUs, summing to 56 min.", "BLYP relaxation, 3 runs (82 atoms, 49 k-points): from 91 s (6 steps) to 5.1 min (spin-polarised, 7 steps) on 16 vCPUs (Intel Xeon), summing to 12 min.", "BLYP single point, 6 runs (82 atoms, 49 k-points, spin-polarised, light settings): 19 to 60 min each on 32 vCPUs, summing to 3.4 h.", "BLYP single point, with its SCF unconverged, 4 runs (82 atoms, 49 k-points, spin-polarised, light settings): 18 to 28 min each on 16 vCPUs, summing to 93 min.", "BLYP single point with band energies, 2 runs (82 atoms, 81 k-points, spin-polarised): 4.2 min (bands at 23 k-points) and 6.8 min (bands at 55 k-points) on 16 vCPUs (Intel Xeon).", "Together these used 153 vCPU-hours."]}}